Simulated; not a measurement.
{"conductor": "ZrSi2 (C49)", "space_group": "Cmcm", "grain_boundary": "asymmetric 92° boundary (1 1 1)/(-1 5 -4)", "series": ["Asymmetric high-angle grain boundaries in ZrSi2 (C49)"], "method_of_the_energies": "Plane-wave PAW DFT in our DFT code, at 0 K, without vibrations or spin–orbit coupling. The periodic cell has 222 atoms, and two boundaries about 16 Å apart, which an inversion makes alike. r²SCAN relaxed its atoms (to 0.015 eV/Å, on a coarser mesh, and without the program's test for saddles) and its third vector. The energies are single points on a mesh of 16 k-points in the whole zone, in a single layer along the normal, with a Gaussian smearing of 0.15 eV extrapolated to none, and with the search for lower electronic states on. Those in PBEsol and RPBE are on r²SCAN's structures, scaled evenly to each method's own bulk volume. The plane waves fade out smoothly around 450 eV in r²SCAN, 450 eV in PBEsol and 450 eV in RPBE. The boundary's energy is the excess over the perfect crystal, strained as each grain is, on the same k-points in the plane, so that much of their error cancels.", "method_of_the_resistance": "Landauer transmission at zero bias between two semi-infinite perfect crystals, from plane-wave PAW DFT in our DFT code, in r²SCAN, PBEsol and LAK (the meta-GGA of Lebeda, Aschebrock and Kümmel), all on one structure. The junction's potential comes from a slab of 329 atoms, with about 15 Å or more of each crystal, k-points that span 38 Å or more, a Gaussian smearing of 0.1 eV and no search for lower electronic states. Each crystal's potential comes from a bulk run of its own. The plane waves fade out smoothly around 300 eV in r²SCAN, 300 eV in PBEsol and 570 eV in LAK. The conductance per area, G, is averaged over the electrons' energies at 300 K, with the atoms at rest, and is summed over 42 inequivalent k-points in r²SCAN, on a fixed mesh of 10×8. With G₁ and G₂ the perfect crystals' ballistic conductances, the specific resistance is 1/G − (1/G₁ + 1/G₂)/2, a formula that takes the arriving electrons' directions to be randomised. 1 fΩ m² is 10⁻¹⁵ Ω m². The junction is one boundary of the periodic cell, cut midway to the next on each side, and not relaxed again. The program's second, refined self-consistent run was left out.", "structure_found_by": "Learned potentials only proposed the structures. 4 independent searches, and one more from their best, made 13,296 trials on the learned PET-MAD-XS, many with annealing, that varied the grains' slide and the boundary's number of atoms, and exchanged unlike atoms, at the crystal's own composition. The learned PET-MAD ranked the best, and another learned potential annealed the lowest again. r²SCAN relaxed 20 candidates, and this is the lowest that ended soundly, as the relaxation's mesh ranked them. No larger repeat was tried, and the search kept the boundary to a layer about 10 Å thick.", "tests": "These tests began from our usual meshes, which have a single layer of k-points along the normal. We tested one randomly drawn high-angle boundary in each of nine conductors, in r²SCAN. Grains about 1.7 times as thick changed the energy by at most 3%. Outside MoSi2, they changed the resistance by 4% in Cu and by under 2% in the rest. In six, 18 Å of each crystal in place of 11, and a finer sum over k-points, each changed the resistance by under 1%. MoSi2's changed by 7% with a longer slab and by 2% with a finer sum. Searches twice as long, from other seeds, changed the energy by at most 1.9% for eight boundaries in elemental metals and eight in compounds, but two of their resistances by 5 and 9%. For one boundary each in CoAl, RhAl, IrAl, NiSi and NiSi2, 22 Å of each crystal in place of 15 changed the resistance by at most 0.4%, though a crystal's potential had strayed by up to 0.5 eV. On 15 ordered grain boundaries in 11 conductors, 25 Å of each crystal in the slab changed the resistance by at most 0.5%. As a second code, SIESTA with TBtrans repeated 21 of our smaller general boundaries and faults in PBEsol, on the same structures and by the same formula. Of those, 9 had guests, and all were drawn at random. Our DFT code's whole resistance differed from SIESTA's by a median 0.9%, and by at most 19%.", "lab_check": "We found no usable measurement of the resistance of a boundary or fault in such a compound. On elemental metals' clean boundaries this method missed its lab check, as in earlier studies, since real polycrystals resisted up to several times as much. These energies haven't been compared with measurements.", "geometry": {"chosen": "At random, from the boundaries with unlike planes on the two sides that fit a small periodic cell, are turned by over 15° and lie over 10° from a symmetric one. It stands for a general boundary, but isn't a draw from a real film's.", "lower grain": {"plane": "(1 1 1)", "along_x": "[3 -1 -2]"}, "upper grain": {"plane": "(-1 5 -4)", "along_x": "[3 -1 -2]"}, "disorientation_deg": 92, "that_smallest_equivalent_rotation's_axis_from_the_boundary's_normal_deg": 22, "largest_strain_of_either_grain_in_the_plane_percent": 0.47, "r²SCAN_lattice_constants_A": [3.688, 14.865, 3.666]}, "doubts": ["Some of these results are doubtful; see the notes after them."], "energy_J_m2": {"r²SCAN": 1.25, "PBEsol": 1.32, "RPBE": 1.15}, "resistance": {"r²SCAN": {"specific_resistance_fOhm_m2": 4.56, "conductance_per_fOhm_m2": 0.1345, "perfect_crystal's_ballistic_conductance_per_fOhm_m2": {"lower grain": 0.334, "upper grain": 0.362}, "percent_of_channels_reflected": {"lower grain": 59.7, "upper grain": 62.9}, "percent_that_must_reflect_for_want_of_a_channel_at_the_same_wavevector_of_this_cell": {"lower grain": 7.0, "upper grain": 14.0}, "change_in_the_resistance_on_every_other_k_point_percent": 5.1}, "PBEsol": {"specific_resistance_fOhm_m2": 4.58, "conductance_per_fOhm_m2": 0.1351, "perfect_crystal's_ballistic_conductance_per_fOhm_m2": {"lower grain": 0.339, "upper grain": 0.371}, "percent_of_channels_reflected": {"lower grain": 60.1, "upper grain": 63.6}, "percent_that_must_reflect_for_want_of_a_channel_at_the_same_wavevector_of_this_cell": {"lower grain": 6.0, "upper grain": 14.0}, "change_in_the_resistance_on_every_other_k_point_percent": 5.9}, "LAK": {"specific_resistance_fOhm_m2": 4.52, "conductance_per_fOhm_m2": 0.1353, "perfect_crystal's_ballistic_conductance_per_fOhm_m2": {"lower grain": 0.335, "upper grain": 0.362}, "percent_of_channels_reflected": {"lower grain": 59.7, "upper grain": 62.6}, "percent_that_must_reflect_for_want_of_a_channel_at_the_same_wavevector_of_this_cell": {"lower grain": 8.0, "upper grain": 15.0}, "change_in_the_resistance_on_every_other_k_point_percent": 3.7}}, "its_range_across_methods_as_percent_of_their_mean": 1.2, "resistivity_that_one_such_boundary_across_a_line_every_10_nm_would_add_uOhm_cm": {"r²SCAN": 45.6, "PBEsol": 45.8, "LAK": 45.2}, "resistance_over_that_of_a_wall_that_scatters_every_electron_at_random": {"r²SCAN": 1.6, "PBEsol": 1.6, "LAK": 1.6}, "copper_by_the_same_methods": {"of": "the mean of six asymmetric high-angle grain boundaries", "specific_resistance_fOhm_m2": {"r²SCAN": 0.185, "PBEsol": 0.184, "LAK": 0.19}, "this_one's_over_that": {"r²SCAN": 25, "PBEsol": 25, "LAK": 24}}, "another_form_of_this_boundary": {"about": "In r²SCAN, the highest form on which one of the searches ended, as the relaxation's mesh ranked them.", "energy_J_m2": 1.32, "specific_resistance_fOhm_m2": 4.86}, "the_boundary": {"about": "In r²SCAN, against the perfect crystal with as many atoms. An atom is disturbed if its dozen or so nearest neighbours lie, as a root mean square, over 0.24 Å from their places on either side, where one of the wrong element counts as missing.", "repeat's_area_A2": 117.8, "excess_volume_A3_per_A2": 0.4, "disturbed_atoms_per_nm2": 31.4, "thickness_of_their_layer_A": 6.2, "change_in_pairs_within_3.22_A_per_nm2": {"Si–Si": 3.0, "Si–Zr": -10.2, "Zr–Zr": 0.0}, "shortest_distances_A": {"Si–Si": {"here": 2.28, "in_the_bulk": 2.39}, "Si–Zr": {"here": 2.55, "in_the_bulk": 2.72}, "Zr–Zr": {"here": 3.28, "in_the_bulk": 3.64}}, "roomiest_hole's_distance_to_its_atoms_A": {"here": 2.45, "in_the_bulk": 2.04}}, "structure": {"repeat_in_the_plane_A": [[9.9644, 0.0, 0.0], [0.3253, 11.8245, 0.0]], "lower_crystal": {"fills_the_heights_below_A": -0.387, "vectors_A": [[3.4299, 3.9415, 0.0], [-6.5345, 3.9415, 0.0], [2.0647, 1.6899, 2.5614]], "atoms_A": [["Zr", 7.947, -5.182, -1.65], ["Zr", -1.413, 1.241, 1.65], ["Si", 2.355, -2.037, 0.773], ["Si", 4.18, -1.905, -0.773], ["Si", 0.86, 0.983, -0.001], ["Si", 5.674, -4.925, 0.001]]}, "atoms_between_A": [["Si", 6.005, 6.896, -0.013], ["Si", 0.85, 0.979, -0.005], ["Si", 2.555, 2.97, -0.003], ["Si", 7.735, 8.854, 0.003], ["Si", 9.44, 10.846, 0.005], ["Si", 4.285, 4.929, 0.013], ["Si", 2.691, 9.781, 0.767], ["Si", 9.22, 5.845, 0.785], ["Si", 5.782, 1.901, 0.786], ["Zr", 0.39, 8.327, 0.901], ["Zr", 3.473, 0.456, 0.913], ["Zr", 6.905, 4.384, 0.932], ["Zr", 5.459, 9.118, 1.633], ["Zr", 2.001, 5.185, 1.656], ["Zr", 8.541, 1.26, 1.667], ["Si", 6.589, 11.603, 1.779], ["Si", 3.158, 7.654, 1.78], ["Si", 9.656, 3.729, 1.807], ["Si", 8.082, 8.6, 2.539], ["Si", 9.789, 10.564, 2.541], ["Si", 1.186, 0.731, 2.545], ["Si", 4.621, 4.65, 2.553], ["Si", 2.893, 2.687, 2.554], ["Si", 6.371, 6.601, 2.625], ["Si", 4.773, 11.459, 3.297], ["Si", 1.346, 7.519, 3.327], ["Si", 7.827, 3.642, 3.393], ["Zr", 2.462, 10.009, 3.452], ["Zr", 9.007, 6.072, 3.486], ["Zr", 5.532, 2.144, 3.502], ["Zr", 7.514, 10.853, 4.206], ["Zr", 4.073, 6.856, 4.224], ["Zr", 0.584, 2.932, 4.264], ["Si", 5.239, 9.35, 4.332], ["Si", 1.719, 5.4, 4.395], ["Si", 8.195, 1.548, 4.418], ["Si", 1.501, 0.371, 5.013], ["Si", 3.234, 2.41, 5.04], ["Si", 8.432, 8.307, 5.063], ["Si", 10.134, 10.285, 5.066], ["Si", 6.723, 6.342, 5.139], ["Si", 4.975, 4.362, 5.185], ["Si", 3.514, 9.188, 5.924], ["Zr", 4.47, 11.734, 5.928], ["Zr", 1.254, 7.732, 5.983], ["Si", 9.904, 5.381, 6.102], ["Si", 6.366, 1.509, 6.11], ["Zr", 7.569, 3.875, 6.155], ["Zr", 6.236, 8.614, 6.718], ["Zr", 9.152, 0.715, 6.749], ["Zr", 2.632, 4.482, 6.776], ["Si", 6.982, 11.222, 6.967], ["Si", 4.045, 7.002, 7.003], ["Si", 1.96, 1.52, 7.115], ["Si", 0.089, 3.343, 7.295], ["Si", 9.011, 8.07, 7.408], ["Si", 0.654, 10.036, 7.495], ["Si", 5.058, 3.535, 7.557], ["Si", 3.563, 0.046, 8.537], ["Zr", 3.205, 9.233, 8.602], ["Si", 2.372, 6.463, 8.651], ["Zr", 8.264, 10.218, 8.934], ["Si", 6.661, 4.414, 8.962], ["Si", 7.447, 7.512, 8.972], ["Zr", 5.915, 1.354, 9.161], ["Si", 1.665, 3.09, 9.17], ["Zr", 1.011, 0.274, 9.441], ["Si", 5.61, 10.332, 9.531], ["Si", 0.606, 9.159, 9.704], ["Si", 4.469, 7.177, 9.866], ["Si", 9.41, 6.128, 10.004], ["Zr", 8.94, 3.331, 10.032], ["Zr", 3.879, 4.397, 10.126], ["Si", 8.317, 0.622, 10.183], ["Si", 3.337, 1.596, 10.405], ["Si", 2.377, 10.162, 10.946], ["Si", 7.286, 8.936, 11.018], ["Zr", 6.749, 6.162, 11.105], ["Si", 6.19, 3.319, 11.124], ["Zr", 1.733, 7.296, 11.169], ["Si", 1.205, 4.558, 11.212], ["Si", 4.979, 0.068, 11.648], ["Si", 9.962, 1.328, 11.687], ["Zr", 4.667, 9.122, 11.95], ["Zr", 9.588, 10.28, 11.992], ["Si", 4.045, 6.297, 12.111], ["Si", 9.057, 7.457, 12.155], ["Si", 7.961, 4.218, 12.485], ["Si", 2.906, 3.083, 12.509], ["Zr", 7.237, 1.369, 12.743], ["Zr", 2.331, 0.314, 12.747], ["Si", 6.956, 10.444, 13.019], ["Si", 1.917, 9.231, 13.06], ["Si", 5.831, 7.182, 13.427], ["Si", 0.8, 5.987, 13.433], ["Zr", 0.283, 3.234, 13.572], ["Zr", 5.178, 4.303, 13.6], ["Si", 4.618, 1.546, 13.796], ["Si", 9.521, 0.378, 13.851], ["Si", 3.753, 10.148, 14.277], ["Si", 8.667, 8.926, 14.289], ["Zr", 8.138, 6.145, 14.462], ["Zr", 3.078, 7.258, 14.516], ["Si", 7.471, 3.274, 14.652], ["Si", 2.556, 4.494, 14.663], ["Si", 6.29, 0.058, 15.105], ["Si", 1.367, 1.252, 15.107], ["Zr", 6.046, 9.119, 15.342], ["Zr", 0.973, 10.208, 15.377], ["Si", 0.442, 7.435, 15.545], ["Si", 5.365, 6.224, 15.556], ["Si", 4.249, 2.998, 15.935], ["Si", 9.278, 4.182, 15.94], ["Zr", 3.673, 0.244, 16.157], ["Zr", 8.567, 1.314, 16.207]], "upper_crystal": {"fills_the_heights_above_A": 16.3, "vectors_A": [[9.9644, 0.0, 0.0], [0.3253, 11.8245, 0.0], [-2.072, 2.945, 0.8521]], "atoms_A": [["Zr", 13.36, 19.078, 14.502], ["Zr", 4.0, 12.063, 16.158], ["Si", 7.769, 15.118, 14.699], ["Si", 9.591, 16.023, 15.96], ["Si", 6.269, 13.33, 17.246], ["Si", 11.091, 17.811, 13.414]]}}, "notes_on_the_results": {"doubts": ["Fewer than two of the independent searches ended on a form that r²SCAN puts within 0.03 J/m² of this one, so a lower one may well exist."]}, "run_times": ["r²SCAN relaxation of the bulk, in our DFT code (6 atoms): 9 s on one H100.", "r²SCAN relaxation of the two strained crystals, in our DFT code (6 atoms): 42 s on one H100.", "search for the boundary's low forms, on the learned potentials PET-MAD-XS and PET-MAD, 5 runs: 5,446 to 5,507 s each on 32 vCPUs (AMD EPYC, Intel Xeon).", "anneals by molecular dynamics, and relaxations with a learned potential, and not DFT, 3 runs (216 to 228 atoms): 609 to 947 s each on one shared H100.", "r²SCAN relaxation of a form of the boundary, in our DFT code, 20 runs (216 to 228 atoms): 12 to 25 s each on one H100.", "r²SCAN single points of the grains' perfect crystals, in our DFT code, 2 runs (6 atoms): 7 to 14 s each on one H100.", "r²SCAN single point of the bicrystal, in our DFT code, 2 runs (216 to 222 atoms): 39 to 40 s each on one H100.", "PBEsol relaxation of the bulk, in our DFT code (6 atoms): 12 s on one H100.", "PBEsol single point of the bicrystal, in our DFT code (222 atoms): 25 s on one H100.", "PBEsol single points of the grains' perfect crystals, in our DFT code (6 atoms): 18 s on one H100.", "RPBE relaxation of the bulk, in our DFT code (6 atoms): 14 s on one H100.", "RPBE single point of the bicrystal, in our DFT code (222 atoms): 28 s on one H100.", "RPBE single points of the grains' perfect crystals, in our DFT code (6 atoms): 15 s on one H100.", "r²SCAN transmission in our DFT code, 2 runs (325 to 329 atoms): 100 to 112 s each on one H100.", "PBEsol transmission in our DFT code (329 atoms): 106 s on one H100.", "LAK transmission in our DFT code (329 atoms): 231 s on one H100."]}